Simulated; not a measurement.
{"formula": "Mn3Ir", "space_group": "P6_3/mmc", "property": "Mössbauer parameters", "of": {"nucleus": "193Ir"}, "method": {"name": "r²SCAN", "program": "dft", "known_error": "These runs use the DFT code's usual PAW data, as the ground state did."}, "notes": ["The hyperfine field rests on the calculated magnetic order, leaves out its orbital and dipolar parts, which can be as large, and isn't given as a value. It has hardly been tested at this nucleus, and may be several times off.", "Spin–orbit coupling is left out, which can move the gradients at and beside Ir. In our tests it moved some heavy elements' by next to nothing, and Bi's in Bi₂Se₃ by over half.", "The gradients are those of the magnetic state, whose order, uneven filling of the orbitals or slight distortion can give a site a gradient or an asymmetry that the structure's symmetry forbids.", "The remaining notes are on the crystal's structure and ground state.", "r²SCAN can give a metal moments that are too large, or that the real one lacks, and can choose the wrong order.", "r²SCAN's large moments on Mn made several metals' volumes over 5% too large in our tests."], "caution": "The crystal's structure or ground state is in some doubt; see the notes after the results.", "values": {"sites": {"Ir": {"isomer_shift_mm_per_s": 0.91, "quadrupole_splitting_mm_per_s": 1.23, "Vzz_1e21_V_per_m2": 7.25, "asymmetry": 0.8, "Vzz_axis": "at right angles to c (towards a neighbouring Mn)", "contact_hyperfine_field_T": null}}}, "structure": {"cell": {"a": 5.433, "c": 4.42}, "sites": [["Mn", "6h", 0.8305, 0.661, 0.25], ["Ir", "2c", "1/3", "2/3", 0.25]], "relaxed_in": "r²SCAN", "starting_structure": "a calculated one from the Materials Project"}, "ground_state": {"method": "r²SCAN", "program": "dft", "energy_above_hull_meV_per_atom": 28, "magnetic_order": "ferrimagnetic"}, "notes_on_the_results": {"notes": ["The parameters are for atoms at rest. Velocities are for the γ ray of 73 keV. The splitting has the sign of eQVzz, for the ground level's tabulated quadrupole moment Q of +751 mb (Stone, IAEA, INDC(NDS)-0833, 2021).", "At Ir the calculation gives a contact hyperfine field of −120.2 T, counted as positive along the crystal's net spin moment.", "By Löwdin's projections in the DFT code, Ir's d orbitals hold 8.28 electrons, and dxy + dx²−y² − (dxz + dyz)/2 − dz² is +0.04, with z along the axis of Vzz. These counts move charge from anions to cations, so they compare only between sites with like neighbours, and to about 0.03 electron. A positive imbalance makes Vzz more positive, but uneven p orbitals, which aren't counted, often outweigh it.", "The isomer shift is against Ir metal, from the density at the nucleus by a straight line that is fitted to the measured shifts of 7 sites. So few sites make the known error itself unsure, and five of them are complex ions, which we calculated in salts of our own choice.", "The remaining notes are on the crystal's structure and ground state.", "The crystal lies 28 meV per atom above another structure of this formula, one built by analogy with a form of Re₃Ir, in space group Pm-3m.", "A non-collinear magnetic order, of which none was calculated, is likely to be lower.", "In its magnetic order, a distortion strains the crystal by up to 1.0% and shifts atoms by up to 0.06 Å, which is averaged out in the structure that is given."]}, "run_times": {"this_property": ["r²SCAN single point with electric field gradients (8 atoms, 3,744 k-points, spin-polarised): 1.9 min on 16 vCPUs (Intel Xeon).", "r²SCAN single point with electric field gradients on a coarser k-mesh as a check (8 atoms, 1,728 k-points, spin-polarised): 57 s on 16 vCPUs (Intel Xeon).", "r²SCAN single point (8 atoms, 768 k-points, spin-polarised): 34 s on 16 vCPUs (AMD EPYC).", "Together these used 55 vCPU-minutes."]}}